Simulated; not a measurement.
{"formula": "LaP5O14", "space_group": "P2_1/c", "property": "phonon spectrum", "method": {"name": "harmonic phonons by finite displacements in r²SCAN", "program": "The DFT code for the forces and phonopy 4.13 for the interpolation, with our own scripts for the force constants and sums", "known_error": "In our tests of r²SCAN on insulators without moments, the highest optical frequency at Γ, without any longitudinal shift, was typically 1.3% from the measured one (91 crystals) and the entropy at 298 K 1.2% (62), with nine in ten within about 6 and 4%, but one soft polar mode was 30% too low."}, "notes": ["The force constants are from frozen waves at 8 distinct wavevectors, on a superlattice that is at least 17 Å across.", "The LO–TO splitting is from Born charges and ε∞ found by perturbation theory with r²SCAN.", "The optical frequencies at Γ are without the shift of the longitudinal modes.", "The sums over the modes are given whether or not the crystal survives to each temperature, and leave out anharmonicity and thermal expansion.", "An instability between the calculated wavevectors could be missed, as could a weak one to a uniform strain.", "The Debye temperature is that of a Debye spectrum with the same mean frequency, and can lie far from the usual one, which rests on the sound waves.", "The dispersion's lines are in the reciprocal axes of the conventional cell, and run from Γ up to the wave that doubles the primitive cell. A point with * is interpolated, which is least sure for the lowest branches, and can make a real mode imaginary. At ζ = 0 the longitudinal modes have their shift for that direction. Only the lowest and the highest modes are listed, and … stands for the rest.", "Wavevectors q are in the reciprocal axes of the conventional cell.", "The remaining notes are on the crystal's structure and ground state.", "The gap in r²SCAN is typically 20 to 30% too narrow, by our tests."], "values": {"has_imaginary_modes": false, "highest_frequency_cm-1": 1390, "optical_frequencies_at_gamma_cm-1": [53, 56, 59, 66, 68, 70, 70, 76, 81, 82, 84, 85, 87, 88, 91, 93, 96, 96, 99, 99, 100, 105, 107, 107, 112, 114, 114, 115, 117, 119, 123, 123, 125, 126, 127, 130, 132, 137, 138, 138, 141, 141, 141, 145, 145, 148, 151, 153, 153, 157, 162, 163, 166, 170, 172, 173, 176, 189, 192, 199, 201, 205, 209, 211, 214, 215, 219, 220, 222, 236, 236, 244, 249, 257, 268, 275, 276, 293, 295, 300, 306, 311, 313, 318, 318, 322, 322, 331, 333, 333, 340, 343, 347, 351, 351, 356, 357, 357, 359, 361, 373, 374, 375, 386, 386, 399, 400, 402, 407, 408, 409, 415, 415, 421, 421, 426, 429, 429, 434, 441, 443, 443, 454, 454, 455, 463, 465, 468, 471, 475, 484, 484, 490, 497, 501, 503, 505, 506, 507, 510, 521, 528, 531, 531, 532, 543, 547, 550, 552, 557, 561, 561, 568, 568, 571, 576, 578, 641, 650, 653, 659, 684, 688, 699, 700, 705, 718, 718, 726, 730, 737, 738, 740, 752, 756, 756, 761, 774, 775, 784, 790, 936, 940, 958, 958, 961, 961, 964, 976, 1003, 1004, 1025, 1037, 1039, 1045, 1049, 1083, 1084, 1097, 1100, 1100, 1101, 1103, 1104, 1109, 1142, 1145, 1149, 1152, 1153, 1155, 1160, 1161, 1164, 1165, 1169, 1205, 1266, 1270, 1274, 1279, 1282, 1282, 1283, 1287, 1289, 1289, 1293, 1298, 1299, 1300, 1302, 1308, 1310, 1316, 1357, 1380], "highest_longitudinal_frequency_at_gamma_cm-1": 1390, "frequencies_at_zone_boundary_cm-1": {"q = (0, 1/2, 0)": [34, 34, 47, 47, 56, 56, 62, 62, 72, 72, 76, 76, 80, 80, 83, 83, 91, 91, 93, 93, 94, 94, 99, 99, 107, 107, 111, 111, 120, 120, 121, 121, 123, 123, 127, 127, 128, 128, 133, 133, 136, 136, 138, 138, 140, 140, 144, 144, 151, 151, 154, 154, 160, 160, 167, 167, 172, 172, 173, 173, 191, 191, 203, 203, 205, 205, 213, 213, 218, 218, 222, 222, 240, 240, 246, 246, 264, 264, 276, 276, 296, 296, 302, 302, 312, 312, 320, 320, 321, 321, 332, 332, 336, 336, 342, 342, 352, 352, 356, 356, 359, 359, 369, 369, 374, 374, 386, 386, 400, 400, 404, 404, 408, 408, 414, 414, 421, 421, 427, 427, 434, 434, 445, 445, 448, 448, 457, 457, 465, 465, 470, 470, 484, 484, 485, 485, 501, 501, 503, 503, 505, 505, 510, 510, 529, 529, 530, 530, 544, 544, 551, 551, 558, 558, 564, 564, 570, 570, 579, 579, 645, 645, 654, 654, 699, 699, 702, 702, 706, 706, 726, 726, 732, 732, 736, 736, 755, 755, 759, 759, 779, 779, 783, 783, 938, 938, 960, 960, 960, 960, 969, 969, 1008, 1008, 1040, 1040, 1044, 1044, 1056, 1056, 1089, 1089, 1099, 1099, 1104, 1104, 1107, 1107, 1144, 1144, 1151, 1151, 1152, 1152, 1162, 1162, 1162, 1162, 1184, 1184, 1269, 1269, 1282, 1282, 1284, 1284, 1286, 1286, 1291, 1291, 1295, 1295, 1297, 1297, 1307, 1307, 1332, 1332, 1389, 1389], "q = (0, 0, 1/2)": [36, 36, 45, 45, 60, 60, 66, 66, 71, 71, 76, 76, 82, 82, 84, 84, 90, 90, 94, 94, 95, 95, 101, 101, 106, 106, 112, 112, 114, 114, 118, 118, 119, 119, 124, 124, 127, 127, 130, 130, 135, 135, 138, 138, 144, 144, 147, 147, 147, 147, 152, 152, 156, 156, 162, 162, 174, 174, 177, 177, 187, 187, 196, 196, 206, 206, 219, 219, 219, 219, 226, 226, 240, 240, 242, 242, 266, 266, 271, 271, 300, 300, 302, 302, 310, 310, 320, 320, 322, 322, 333, 333, 336, 336, 344, 344, 351, 351, 358, 358, 359, 359, 370, 370, 373, 373, 388, 388, 399, 399, 402, 402, 413, 413, 415, 415, 419, 419, 432, 432, 438, 438, 442, 442, 448, 448, 451, 451, 466, 466, 469, 469, 480, 480, 488, 488, 500, 500, 505, 505, 512, 512, 528, 528, 530, 530, 532, 532, 547, 547, 552, 552, 561, 561, 564, 564, 568, 568, 578, 578, 646, 646, 657, 657, 685, 685, 700, 700, 710, 710, 726, 726, 730, 730, 741, 741, 756, 756, 762, 762, 775, 775, 787, 787, 938, 938, 958, 958, 961, 961, 994, 994, 1003, 1003, 1037, 1037, 1047, 1047, 1066, 1066, 1089, 1089, 1099, 1099, 1103, 1103, 1112, 1112, 1144, 1144, 1152, 1152, 1160, 1160, 1160, 1160, 1166, 1166, 1204, 1204, 1268, 1268, 1282, 1282, 1283, 1283, 1286, 1286, 1293, 1293, 1296, 1296, 1302, 1302, 1306, 1306, 1311, 1311, 1370, 1370], "q = (1/2, 0, 1/2)": [40, 40, 54, 54, 61, 61, 72, 72, 78, 78, 81, 81, 87, 87, 89, 89, 92, 92, 99, 99, 101, 101, 107, 107, 108, 108, 112, 112, 120, 120, 122, 122, 125, 125, 127, 127, 128, 128, 133, 133, 138, 138, 141, 141, 144, 144, 147, 147, 150, 150, 152, 152, 158, 158, 165, 165, 168, 168, 170, 170, 193, 193, 198, 198, 209, 209, 217, 217, 222, 222, 232, 232, 237, 237, 249, 249, 252, 252, 265, 265, 266, 266, 272, 272, 312, 312, 318, 318, 321, 321, 326, 326, 327, 327, 332, 332, 353, 353, 361, 361, 372, 372, 381, 381, 387, 387, 396, 396, 401, 401, 405, 405, 411, 411, 411, 411, 425, 425, 433, 433, 439, 439, 444, 444, 450, 450, 453, 453, 467, 467, 471, 471, 478, 478, 481, 481, 498, 498, 512, 512, 519, 519, 526, 526, 533, 533, 538, 538, 540, 540, 542, 542, 555, 555, 566, 566, 572, 572, 580, 580, 658, 658, 663, 663, 680, 680, 687, 687, 703, 703, 717, 717, 734, 734, 740, 740, 757, 757, 771, 771, 776, 776, 787, 787, 942, 942, 942, 942, 979, 979, 993, 993, 1025, 1025, 1034, 1034, 1039, 1039, 1062, 1062, 1097, 1097, 1102, 1102, 1105, 1105, 1111, 1111, 1142, 1142, 1153, 1153, 1158, 1158, 1158, 1158, 1163, 1163, 1169, 1169, 1272, 1272, 1275, 1275, 1282, 1282, 1288, 1288, 1292, 1292, 1296, 1296, 1300, 1300, 1301, 1301, 1344, 1344, 1358, 1358], "q = (1/2, 0, 0)": [45, 53, 57, 62, 62, 64, 65, 66, 73, 74, 77, 78, 86, 87, 91, 93, 93, 94, 96, 101, 102, 102, 103, 105, 111, 111, 113, 114, 115, 117, 118, 120, 121, 121, 123, 127, 128, 129, 129, 132, 135, 136, 142, 142, 144, 144, 148, 149, 151, 152, 156, 156, 156, 160, 162, 165, 168, 169, 170, 175, 187, 196, 201, 207, 208, 209, 214, 220, 223, 224, 226, 233, 237, 240, 240, 243, 253, 255, 256, 265, 267, 270, 275, 277, 309, 314, 315, 319, 320, 320, 324, 325, 329, 330, 330, 334, 353, 353, 355, 367, 370, 374, 380, 381, 388, 394, 395, 396, 397, 402, 403, 404, 405, 410, 412, 413, 426, 429, 430, 433, 436, 443, 443, 444, 444, 446, 448, 461, 466, 467, 470, 471, 488, 489, 489, 494, 496, 497, 502, 508, 517, 517, 521, 526, 531, 534, 534, 535, 535, 536, 544, 547, 555, 558, 562, 570, 573, 576, 577, 583, 655, 657, 664, 664, 677, 684, 685, 687, 703, 708, 717, 726, 727, 731, 740, 745, 752, 760, 771, 771, 776, 778, 781, 792, 941, 941, 943, 944, 976, 987, 994, 998, 1012, 1015, 1024, 1031, 1047, 1051, 1056, 1078, 1097, 1097, 1099, 1101, 1105, 1107, 1107, 1108, 1140, 1147, 1152, 1153, 1154, 1155, 1157, 1157, 1161, 1169, 1169, 1169, 1269, 1270, 1277, 1277, 1281, 1283, 1285, 1286, 1290, 1293, 1294, 1299, 1300, 1301, 1301, 1306, 1335, 1348, 1353, 1369], "q = (0, 1/2, 1/2)": [45, 45, 47, 47, 62, 62, 62, 62, 69, 69, 70, 70, 78, 78, 82, 82, 91, 91, 93, 93, 97, 97, 107, 107, 112, 112, 114, 114, 119, 119, 121, 121, 126, 126, 126, 126, 128, 128, 131, 131, 134, 134, 136, 136, 141, 141, 142, 142, 148, 148, 150, 150, 161, 161, 161, 161, 172, 172, 174, 174, 187, 187, 204, 204, 204, 204, 213, 213, 221, 221, 223, 223, 240, 240, 243, 243, 271, 271, 274, 274, 299, 299, 303, 303, 310, 310, 320, 320, 322, 322, 331, 331, 335, 335, 342, 342, 353, 353, 357, 357, 359, 359, 368, 368, 373, 373, 388, 388, 400, 400, 402, 402, 408, 408, 414, 414, 420, 420, 436, 436, 436, 436, 441, 441, 448, 448, 449, 449, 465, 465, 469, 469, 482, 482, 486, 486, 503, 503, 506, 506, 507, 507, 514, 514, 529, 529, 530, 530, 546, 546, 550, 550, 561, 561, 563, 563, 566, 566, 579, 579, 648, 648, 652, 652, 696, 696, 700, 700, 717, 717, 718, 718, 732, 732, 736, 736, 754, 754, 762, 762, 780, 780, 783, 783, 938, 938, 959, 959, 960, 960, 973, 973, 1023, 1023, 1036, 1036, 1042, 1042, 1047, 1047, 1089, 1089, 1099, 1099, 1099, 1099, 1113, 1113, 1142, 1142, 1150, 1150, 1161, 1161, 1162, 1162, 1164, 1164, 1179, 1179, 1271, 1271, 1277, 1277, 1284, 1284, 1286, 1286, 1295, 1295, 1296, 1296, 1299, 1299, 1303, 1303, 1336, 1336, 1382, 1382], "q = (1/2, 1/2, 0)": [53, 53, 55, 55, 59, 59, 68, 68, 76, 76, 85, 85, 87, 87, 90, 90, 96, 96, 100, 100, 105, 105, 107, 107, 111, 111, 112, 112, 117, 117, 119, 119, 121, 121, 125, 125, 132, 132, 134, 134, 136, 136, 139, 139, 144, 144, 148, 148, 155, 155, 156, 156, 157, 157, 162, 162, 165, 165, 171, 171, 193, 193, 202, 202, 210, 210, 220, 220, 222, 222, 227, 227, 240, 240, 248, 248, 252, 252, 264, 264, 268, 268, 277, 277, 312, 312, 314, 314, 322, 322, 325, 325, 328, 328, 331, 331, 352, 352, 364, 364, 371, 371, 380, 380, 389, 389, 395, 395, 403, 403, 404, 404, 408, 408, 411, 411, 426, 426, 432, 432, 440, 440, 443, 443, 448, 448, 454, 454, 467, 467, 470, 470, 485, 485, 492, 492, 494, 494, 508, 508, 516, 516, 520, 520, 534, 534, 536, 536, 538, 538, 539, 539, 556, 556, 565, 565, 572, 572, 580, 580, 657, 657, 663, 663, 682, 682, 682, 682, 704, 704, 721, 721, 731, 731, 738, 738, 764, 764, 765, 765, 779, 779, 785, 785, 940, 940, 944, 944, 985, 985, 999, 999, 1002, 1002, 1022, 1022, 1032, 1032, 1075, 1075, 1097, 1097, 1099, 1099, 1106, 1106, 1107, 1107, 1142, 1142, 1150, 1150, 1154, 1154, 1156, 1156, 1160, 1160, 1176, 1176, 1270, 1270, 1280, 1280, 1284, 1284, 1288, 1288, 1292, 1292, 1295, 1295, 1300, 1300, 1305, 1305, 1343, 1343, 1371, 1371], "q = (1/2, 1/2, 1/2)": [54, 54, 58, 58, 62, 62, 65, 65, 75, 75, 80, 80, 86, 86, 91, 91, 92, 92, 99, 99, 104, 104, 106, 106, 113, 113, 116, 116, 118, 118, 122, 122, 124, 124, 125, 125, 130, 130, 134, 134, 139, 139, 141, 141, 146, 146, 147, 147, 151, 151, 151, 151, 160, 160, 163, 163, 165, 165, 167, 167, 193, 193, 198, 198, 213, 213, 216, 216, 223, 223, 228, 228, 244, 244, 245, 245, 252, 252, 262, 262, 273, 273, 273, 273, 312, 312, 314, 314, 324, 324, 325, 325, 327, 327, 330, 330, 354, 354, 362, 362, 371, 371, 381, 381, 389, 389, 395, 395, 403, 403, 404, 404, 408, 408, 411, 411, 427, 427, 434, 434, 441, 441, 442, 442, 449, 449, 454, 454, 468, 468, 470, 470, 478, 478, 480, 480, 499, 499, 509, 509, 520, 520, 524, 524, 534, 534, 536, 536, 539, 539, 541, 541, 555, 555, 565, 565, 571, 571, 580, 580, 659, 659, 662, 662, 680, 680, 685, 685, 705, 705, 714, 714, 732, 732, 742, 742, 763, 763, 764, 764, 780, 780, 784, 784, 942, 942, 942, 942, 983, 983, 995, 995, 1013, 1013, 1019, 1019, 1048, 1048, 1055, 1055, 1098, 1098, 1098, 1098, 1106, 1106, 1110, 1110, 1142, 1142, 1149, 1149, 1156, 1156, 1157, 1157, 1163, 1163, 1172, 1172, 1273, 1273, 1274, 1274, 1285, 1285, 1291, 1291, 1292, 1292, 1296, 1296, 1300, 1300, 1301, 1301, 1347, 1347, 1366, 1366]}, "dispersion_cm-1": {"(ζ, 0, 0)": {"ζ = 0": [0, 0, 0, 53, 56, 59, 66, 68, 70, 70, 76, 81, 82, 85, 85, 87, 88, "…", 1310, 1316, 1338, 1357, 1381], "ζ = 1/4*": [26, 35, 47, 56, 60, 66, 71, 72, 74, 74, 78, 80, 82, 84, 89, "…", 1311, 1324, 1344, 1354, 1376], "ζ = 1/2": [45, 53, 57, 62, 62, 64, 65, 67, 73, 74, 77, 78, 86, 87, 91, "…", 1306, 1335, 1348, 1353, 1369]}, "(0, ζ, 0)": {"ζ = 0": [0, 0, 0, 53, 56, 59, 66, 68, 70, 70, 76, 81, 82, 84, 85, 87, 88, 91, "…", 1310, 1316, 1332, 1380, 1390], "ζ = 1/4*": [25, 25, 44, 50, 52, 61, 62, 65, 66, 72, 74, 77, 80, 83, 85, "…", 1312, 1323, 1333, 1384, 1390], "ζ = 1/2": [34, 34, 47, 47, 56, 56, 62, 62, 72, 72, 76, 76, 80, 80, 83, 83, 91, 91, 93, 93, 94, 94, 99, 99, 107, 107, 111, 111, 120, 120, "…", 1295, 1295, 1297, 1297, 1307, 1307, 1332, 1332, 1389, 1389]}, "(0, 0, ζ)": {"ζ = 0": [0, 0, 0, 53, 56, 59, 66, 68, 70, 70, 76, 81, 82, 84, 85, 87, 88, "…", 1308, 1310, 1316, 1357, 1380], "ζ = 1/4*": [19, 22, 37, 54, 57, 60, 61, 68, 71, 72, 75, 78, 81, 82, 83, "…", 1309, 1309, 1314, 1361, 1377], "ζ = 1/2": [36, 36, 45, 45, 60, 60, 66, 66, 71, 71, 76, 76, 82, 82, 84, 84, 90, 90, 94, 94, 95, 95, 101, 101, 106, 106, 112, 112, 114, 114, "…", 1296, 1296, 1302, 1302, 1306, 1306, 1311, 1311, 1370, 1370]}}, "density_of_states": {"bin_width_cm-1": 100, "percent_of_modes": [9, 17, 9, 11, 12, 9, 3, 7, 0, 3, 5, 7, 5, 3]}, "mean_frequency_cm-1": 534, "mean_frequency_by_element_cm-1": {"La": 135, "P": 638, "O": 526}, "debye_temperature_of_the_mean_frequency_K": 1025, "widest_gap_cm-1": 144, "branch_groups": [{"branches": 160, "range_cm-1": [0, 591], "kinetic_energy_percent": {"O": 73, "P": 20}}, {"branches": 16, "range_cm-1": [641, 745], "kinetic_energy_percent": {"P": 50, "O": 50}}, {"branches": 8, "range_cm-1": [752, 792], "kinetic_energy_percent": {"P": 57, "O": 43}}, {"branches": 24, "range_cm-1": [936, 1115], "kinetic_energy_percent": {"O": 81, "P": 19}}, {"branches": 12, "range_cm-1": [1140, 1205], "kinetic_energy_percent": {"O": 76, "P": 24}}, {"branches": 20, "range_cm-1": [1266, 1390], "kinetic_energy_percent": {"O": 57, "P": 43}}], "zero_point_energy_meV_per_atom": 99.4, "vibrational_free_energy_meV_per_atom": {"50 K": 99, "100 K": 98, "200 K": 89, "298 K": 75, "600 K": 2, "1000 K": -146}, "vibrational_entropy_J_per_K_mol_atoms": {"50 K": 1.5, "100 K": 4.7, "200 K": 11.1, "298 K": 16.6, "600 K": 29.5, "1000 K": 40.8}, "isochoric_heat_capacity_J_per_K_mol_atoms": {"50 K": 3.0, "100 K": 6.7, "200 K": 12.0, "298 K": 15.5, "600 K": 20.9, "1000 K": 23.2}, "isochoric_specific_heat_at_298_K_J_per_g_K": 0.598, "mean_on_site_force_constant_N_per_m": {"La": 193, "P": 1036, "O": 402}, "rms_displacement_along_one_axis_at_298_K_Å": {"La": 0.076, "P": 0.083, "O": 0.12}, "rms_displacement_along_one_axis_at_0_K_Å": {"La": 0.034, "P": 0.042, "O": 0.064}, "rms_displacement_by_axis_at_298_K_Å": {"La": {"a": 0.079, "b": 0.076, "c": 0.074}, "P": {"a": 0.082, "b": 0.089, "c": 0.077}, "O": {"a": 0.12, "b": 0.12, "c": 0.121}}}, "structure": {"cell": {"a": 8.828, "b": 9.157, "c": 13.162, "beta": 90.67}, "sites": [["La", "4e", 0.2233, 0.1896, 0.0016], ["P", "4e", 0.0102, 0.5081, 0.7071], ["P", "4e", 0.1874, 0.7485, 0.4996], ["P", "4e", 0.2528, 0.5481, 0.1639], ["P", "4e", 0.2767, 0.5521, 0.8376], ["P", "4e", 0.4919, 0.0025, 0.8226], ["O", "4e", 0.0351, 0.6844, 0.992], ["O", "4e", 0.0824, 0.1187, 0.8466], ["O", "4e", 0.0866, 0.1125, 0.1539], ["O", "4e", 0.0882, 0.5665, 0.2043], ["O", "4e", 0.1328, 0.5989, 0.7741], ["O", "4e", 0.211, 0.589, 0.498], ["O", "4e", 0.27, 0.0935, 0.3831], ["O", "4e", 0.2747, 0.6915, 0.1007], ["O", "4e", 0.2824, 0.0877, 0.6087], ["O", "4e", 0.2971, 0.682, 0.9139], ["O", "4e", 0.3605, 0.5793, 0.2563], ["O", "4e", 0.4144, 0.582, 0.767], ["O", "4e", 0.4171, 0.1143, 0.1295], ["O", "4e", 0.4236, 0.1207, 0.883]], "relaxed_in": "r²SCAN", "starting_structure": "a calculated one from the Materials Project"}, "ground_state": {"method": "r²SCAN", "program": "dft", "energy_above_hull_meV_per_atom": 0, "magnetic_order": "none"}, "notes_on_the_results": {"notes": ["The zone's boundary is listed only where a wave doubles the cell. The softest mode there has 72% of its kinetic energy on O and 23% on P. O moves furthest."]}, "run_times": {"this_property": ["r²SCAN single point, 544 runs: from 14 s (80 atoms, 16 k-points) to 2.7 min (160 atoms, 8 k-points) on 16 vCPUs, summing to 11 h.", "r²SCAN DFPT permittivity and Born charges with their ground state (80 atoms, 12 k-points, further k-points of its own for the field's response): 2.1 min on 16 vCPUs (Intel Xeon).", "phonopy, phonon spectrum and thermal properties from given force constants (80 atoms): 33 s on 4 vCPUs (AMD EPYC).", "phonopy, phonon density of states from given force constants (80 atoms): 7 s on 4 vCPUs (AMD EPYC).", "phonopy, phonon dispersion from given force constants (80 atoms): 5 s on 4 vCPUs (AMD EPYC).", "Together these used 179 vCPU-hours."]}}